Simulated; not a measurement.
{"material": "Pd3S", "space_group": "Cmcm (63)", "method": "Plane-wave PAW DFT in our DFT code, on a perfect, fully ordered crystal, which may really be disordered, or stable only at another pressure or temperature. The main method, r²SCAN, relaxed it at 0 K within its space group, and searched its primitive cell for a lower electronic or magnetic state. Its Fermi surface is in r²SCAN, PBEsol, LAK (the meta-GGA of Lebeda, Aschebrock and Kümmel), HSE06 and r²SCAN with spin–orbit coupling, all from that structure and any moments, with no further search. Spin–orbit coupling is left out unless it's named. The interpolated bands were cut into sheets at a row of energies, for a thermal mean at 295 K, and Chambers's formula was summed over the electrons' semiclassical orbits on them, without magnetic breakdown. Except in any section on phonons, the scattering isn't calculated. Every state is assumed to have either the same mean free path λ or the same relaxation time, whose size then cancels from the weak-field Hall coefficient.", "definitions": "The Hall tensor R is that of E = (R B) × J, and is negative for electrons. Its mean is a third of its trace. The Hall density is 1/|eR|, from that mean, and counts the carriers only for a single round pocket. ρλ is the resistivity times an equal path, and its mean is that of the mean conductivity. The Hall mobility is the size of the mean R over the mean resistivity, so in an anisotropic metal it mixes directions. It's left out where the anisotropy is extreme, or puts it above the mobility for every choice of axes. The ballistic conductance is per area of the named plane. x lies along a, y in the plane of a and b, and z at right angles to both.", "tests": "Our tests, as shares of a Hall tensor's largest component (or of 0.5e-10 m³/C, if that is more), for assumed scattering: in the main method, finer meshes and sheets moved about 4,000 metals' tensors at 0 K by a median 0.3%, about one in 100 by over 10%, and the worst by 56%. Our own sum over the triangles stands in for the orbits where the usual sheets failed, where ρλ differs over tenfold between directions, or where the tensors at 0 and 295 K lie very far apart. In PBEsol, VASP with BoltzTraP2 repeated 131 cells of up to 8 atoms within a median 2.5% for equal paths and 5% for equal times, though a tenth were over about 20% off, and the worst 73%. The finer settings moved the mean transverse magnetoresistance at 100 T nm by a median 0.3% of itself and up to 20%, where it's over 0.001%. HSE06's k-mesh is twice as coarse as the others', and neither it nor the phonons' meshes were tested.", "lab_check": "Our Hall coefficients missed their lab check, which was fixed beforehand for equal paths. In 15 nonmagnetic compounds at room temperature, two of them silicides and none an aluminide, the main method's differed from the measured ones by a median 59%, with one sign wrong, and 5 of 14 elements' signs were wrong too. For equal times the compounds' differed by 57%, with no sign wrong. With the phonons' own scattering they differed by 39%, with no sign wrong, in the 14 that gave a value. Most of the measurements are of films or were read off figures, and three doubtful ones were left out. Other studies of three of our worst misses, which we looked for only afterwards, differ from those used by up to tenfold and lie nearer to ours, so these figures may overstate our errors up to twofold.", "series": ["The Pd–S system: Hall coefficients"], "doubts": ["Some of these results are doubtful; see the notes after them."], "with_the_phonons'_scattering": "Its phonons weren't calculated, so its stability is unchecked too.", "Hall_coefficient_at_295_K_for_assumed_scattering_1e-10_m3_C": {"r²SCAN": {"equal_mean_free_paths": {"field along a": -6.36, "field along b": 2.94, "field along c": 4.18, "mean": 0.253}, "equal_relaxation_times": {"field along a": -12.7, "field along b": -0.153, "field along c": -0.934, "mean": -4.59}}, "PBEsol": {"equal_mean_free_paths": {"field along a": -2.48, "field along b": 7.87, "field along c": 4.02, "mean": 3.14}, "equal_relaxation_times": {"field along a": -7.66, "field along b": 2.35, "field along c": -0.422, "mean": -1.91}}, "LAK": {"equal_mean_free_paths": {"field along a": -9.73, "field along b": -2.43, "field along c": 3.54, "mean": -2.87}, "equal_relaxation_times": {"field along a": -15.1, "field along b": -2.11, "field along c": -1.26, "mean": -6.17}}, "HSE06": {"equal_mean_free_paths": {"field along a": -7.67, "field along b": -1.49, "field along c": 9.73, "mean": 0.188}, "equal_relaxation_times": {"field along a": -13.8, "field along b": -2.01, "field along c": 2.33, "mean": -4.48}}, "r²SCAN with spin–orbit coupling": {"equal_mean_free_paths": {"field along a": -8.71, "field along b": 3.59, "field along c": 3.23, "mean": -0.627}, "equal_relaxation_times": {"field along a": -16.2, "field along b": -0.623, "field along c": -3.17, "mean": -6.66}}}, "its_mean_for_equal_paths": {"sign": "The methods disagree on its sign.", "range_across_methods_1e-10_m3_C": 6.01, "as_percent_of_their_mean_size": 420.0, "equal_times_give_the_opposite_sign_in": ["r²SCAN", "PBEsol", "HSE06"]}, "from_that_mean": {"LAK": {"sign": "as of electrons", "Hall_density_1e22_per_cm3": 2.17, "Hall_density_per_atom": 0.343, "Hall_mobility_for_each_nm_of_path_cm2_V_s": 0.949}}, "by_band_in_r²SCAN_for_equal_paths": {"about": "The bands near the Fermi level, upwards in energy, but for those with next to no part. Two that a screw axis sticks together on a face of the zone count as one.", "bands": [{"percent_of_the_conductivity": 52.0, "part_of_the_mean_Hall_coefficient_1e-10_m3_C": 15.0}, {"percent_of_the_conductivity": 48.0, "part_of_the_mean_Hall_coefficient_1e-10_m3_C": -14.8}]}, "magnetoresistance": {"about": "The rise of the resistivity in a field, in % and to no finer than 0.001, for equal paths. It depends only on the field times the path. A mean is over fields and currents along x, y and z. These values have no lab check.", "transverse_mean": {"r²SCAN": {"100 T nm": 3.9, "1000 T nm": 68.0}, "PBEsol": {"100 T nm": 3.4, "1000 T nm": 63.0}, "LAK": {"100 T nm": 4.3, "1000 T nm": 71.0}, "HSE06": {"100 T nm": 3.6, "1000 T nm": 68.0}, "r²SCAN with spin–orbit coupling": {"100 T nm": 3.5, "1000 T nm": 68.0}}, "longitudinal_mean": {"r²SCAN": {"100 T nm": 1.8, "1000 T nm": 29.0}, "PBEsol": {"100 T nm": 1.6, "1000 T nm": 27.0}, "LAK": {"100 T nm": 2.0, "1000 T nm": 30.0}, "HSE06": {"100 T nm": 1.7, "1000 T nm": 28.0}, "r²SCAN with spin–orbit coupling": {"100 T nm": 1.6, "1000 T nm": 27.0}}, "in_r²SCAN_at_100_T_nm": {"field along x": {"current along x": 1.2, "current along y": 5.3, "current along z": 2.3}, "field along y": {"current along x": 2.5, "current along y": 2.5, "current along z": 4.4}, "field along z": {"current along x": 2.2, "current along y": 6.8, "current along z": 1.7}}}, "Fermi_surface": {"r²SCAN": {"rho_lambda_1e-16_ohm_m2": {"along a": 19.2, "along b": 42.9, "along c": 37.4, "mean": 29.4}, "mean_speed_1e5_m_s": 4.81, "ballistic_conductance_1e15_S_m2": {"(001)": 0.226, "(100)": 0.328, "(010)": 0.191, "(110)": 0.264, "(101)": 0.272, "(011)": 0.201, "(111)": 0.247}}, "PBEsol": {"rho_lambda_1e-16_ohm_m2": {"along a": 19.7, "along b": 36.1, "along c": 35.3, "mean": 28.1}, "mean_speed_1e5_m_s": 4.44, "ballistic_conductance_1e15_S_m2": {"(001)": 0.239, "(100)": 0.326, "(010)": 0.216, "(110)": 0.281, "(101)": 0.278, "(011)": 0.222, "(111)": 0.261}}, "LAK": {"rho_lambda_1e-16_ohm_m2": {"along a": 18.8, "along b": 50.0, "along c": 38.5, "mean": 30.3}, "mean_speed_1e5_m_s": 4.91, "ballistic_conductance_1e15_S_m2": {"(001)": 0.217, "(100)": 0.329, "(010)": 0.171, "(110)": 0.253, "(101)": 0.27, "(011)": 0.188, "(111)": 0.238}}, "HSE06": {"rho_lambda_1e-16_ohm_m2": {"along a": 18.8, "along b": 43.9, "along c": 39.2, "mean": 29.6}, "mean_speed_1e5_m_s": 6.15, "ballistic_conductance_1e15_S_m2": {"(001)": 0.216, "(100)": 0.331, "(010)": 0.186, "(110)": 0.264, "(101)": 0.272, "(011)": 0.197, "(111)": 0.245}}, "r²SCAN with spin–orbit coupling": {"rho_lambda_1e-16_ohm_m2": {"along a": 19.9, "along b": 47.5, "along c": 42.2, "mean": 31.6}, "mean_speed_1e5_m_s": 4.67, "ballistic_conductance_1e15_S_m2": {"(001)": 0.203, "(100)": 0.312, "(010)": 0.176, "(110)": 0.248, "(101)": 0.257, "(011)": 0.182, "(111)": 0.229}}}, "at_0_K": {"Hall_coefficient_1e-10_m3_C": {"r²SCAN": {"equal_mean_free_paths": {"field along a": -0.105, "field along b": 5.28, "field along c": 14.9, "mean": 6.71}, "equal_relaxation_times": {"field along a": -12.5, "field along b": -0.065, "field along c": 2.48, "mean": -3.36}}}, "largest_change_of_a_component_with_finer_meshes_and_sheets_in_r²SCAN": {"equal_mean_free_paths": {"1e-10_m3_C": 0.019, "percent_of_the_largest_component": 0.1}, "equal_relaxation_times": {"1e-10_m3_C": 0.04, "percent_of_the_largest_component": 0.3}}}, "copper_calculated_likewise": {"Hall_coefficient_at_295_K_1e-10_m3_C": {"with_the_phonons'_scattering": {"r²SCAN": -0.399, "PBEsol": -0.389, "RPBE": -0.477}, "equal_mean_free_paths": {"r²SCAN": -0.357, "PBEsol": -0.358, "LAK": -0.35, "HSE06": -0.375}, "equal_relaxation_times": {"r²SCAN": -0.452, "PBEsol": -0.453, "LAK": -0.444, "HSE06": -0.472}}, "transverse_magnetoresistance_at_100_T_nm_percent": {"r²SCAN": 0.027, "PBEsol": 0.027, "LAK": 0.027, "HSE06": 0.028}}, "structure_in_r²SCAN": {"conventional_cell": {"lengths_A": [7.3601, 5.3514, 6.4097], "angles_deg": [90.0, 90.0, 90.0]}, "primitive_vectors_A": [[3.68, -2.6757, 0.0], [3.68, 2.6757, 0.0], [0.0, 0.0, 6.4097]], "fractional_sites": [["Pd", 0.0, 0.0, 0.0], ["Pd", 0.0, 0.0, 0.5], ["Pd", 0.849, 0.5397, 0.25], ["Pd", 0.151, 0.4603, 0.75], ["Pd", 0.4603, 0.151, 0.25], ["Pd", 0.5397, 0.849, 0.75], ["S", 0.3083, 0.6917, 0.25], ["S", 0.6917, 0.3083, 0.75]]}, "notes_on_the_results": {"doubts": ["In HSE06 the program warned of a possible lower state, with a gap or unpaired spins, though true metals can get that warning too. None was searched for.", "The mean Hall coefficient's sign depends on the scattering: r²SCAN's for equal paths is the opposite of that for equal times, and so may be wrong.", "In r²SCAN its bands' parts of the mean Hall coefficient for equal paths nearly cancel, so unequal scattering could change even its sign.", "In r²SCAN its ρλ differs 2.2-fold between directions, so a polycrystal's Hall coefficient can lie far from this mean."]}, "run_times": ["r²SCAN relaxation of the crystal, with a search for lower electronic states, in our DFT code (8 atoms): 77 s on 32 vCPUs (AMD EPYC).", "r²SCAN Fermi sheets at 295 K, with their orbits in a magnetic field, in our DFT code (8 atoms): 92 s on 16 vCPUs (AMD EPYC).", "r²SCAN Fermi sheets at 0 K, with their orbits in a magnetic field, in our DFT code, 2 runs (8 atoms): 22 to 45 s each on 16 vCPUs (AMD EPYC).", "PBEsol Fermi sheets at 295 K, with their orbits in a magnetic field, in our DFT code (8 atoms): 92 s on 16 vCPUs (AMD EPYC).", "LAK Fermi sheets at 295 K, with their orbits in a magnetic field, in our DFT code (8 atoms): 118 s on 16 vCPUs (Intel Xeon).", "HSE06 Fermi sheets at 295 K, with their orbits in a magnetic field, in our DFT code (8 atoms): 152 s on 16 vCPUs (Intel Xeon).", "r²SCAN with spin–orbit coupling Fermi sheets at 295 K, with their orbits in a magnetic field, in our DFT code (8 atoms): 125 s on 16 vCPUs (AMD EPYC)."]}